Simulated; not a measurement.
{"formula": "UIr2Si2", "space_group": "P4/nmm", "property": "a calculation that gave no result", "of": {"calculation": "a metal's optical spectrum", "settings": {"wavelength": 633, "thickness": 10, "windows": true}}, "method": {"name": "a metal's optical spectrum, for the crystal as relaxed in r²SCAN", "program": "dft"}, "notes": ["The remaining notes are on the crystal's structure and ground state.", "A real form can lie above another if it is made at high pressure or temperature. DFT can also misrank two forms, as r²SCAN puts rutile above anatase, and hcp Co above bcc.", "A partly filled 5f shell has several states in r²SCAN, and a calculation can end in one that is up to 0.1 eV per atom above the lowest, with another gap and another ranking of the magnetic orders. In our tests, r²SCAN's volumes for metals with moments on uranium ran from 4% too small to 7% too large.", "DFT can miss strong correlation in the 5f bands of uranium, so the real states at the Fermi level may be quite different.", "r²SCAN can give a metal moments that are too large, or that the real one lacks, and can choose the wrong order."], "caution": "The crystal's structure or ground state is in some doubt; see the notes after the results.", "structure": {"origin_choice": 2, "cell": {"a": 4.138, "c": 9.788}, "sites": [["U", "2c", 0.25, 0.25, 0.2563], ["Ir", "2a", 0.75, 0.25, 0], ["Ir", "2c", 0.25, 0.25, 0.6275], ["Si", "2b", 0.75, 0.25, 0.5], ["Si", "2c", 0.25, 0.25, 0.8687]], "relaxed_in": "r²SCAN", "starting_structure": "a measured one from the Crystallography Open Database"}, "ground_state": {"method": "r²SCAN", "program": "dft", "energy_above_hull_meV_per_atom": 16, "magnetic_order": "antiferromagnetic"}, "notes_on_the_results": {"notes": ["It was stopped before it finished.", "The remaining notes are on the crystal's structure and ground state.", "The crystal lies 16 meV per atom above another structure of this formula, one from the Materials Project in space group I4/mmm.", "The ground state's moments on uranium are the spins alone, without the orbital moments that spin–orbit coupling brings. The real moments on uranium, and their order, may be quite different, and in many such metals they vanish.", "In its magnetic order, a distortion shifts atoms by up to 0.03 Å, which is averaged out in the structure that is given."]}, "run_times": {"this_calculation": ["r²SCAN single point with independent-particle optics, unfinished (20 atoms, 288 k-points, 188 empty bands, spin-polarised): 5.0 h on 16 vCPUs (AMD EPYC)."]}}